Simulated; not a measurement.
{"formula": "C20H24N2O14Rb2", "space_group": "P-1", "property": "orbital make-up of the electronic states", "method": {"name": "r²SCAN+rVV10, with Löwdin's projections of the states", "program": "our DFT code", "known_error": "In our tests on 61 crystals, our DFT code and VASP agreed within 0.05 eV on a centre and 1 point on a share nine times in ten, but another choice of orbitals often changes a share by 10 to 60% of itself, and typically moves a centre by 0.1 eV, or by 0.3 for an early metal's d and 0.7 for a metal's p."}, "notes": ["Our DFT code projects the states on free atoms' orbitals, made orthogonal by Löwdin's method, and our own script averages over energy, so counts and shares are approximate.", "A shell's centre is the mean energy of the middle 80% of its filled states, over all its element's atoms, and its marks are the means around their 10% and 90% points. Its count includes its share of the bonds, so a formally empty shell has one too.", "Energies are from the valence-band top, and states are counted down to −12 eV, or −17 for Rb 4p. A shell may have gaps between its marks, so its centre is a mean and needn't be a level. Weight in a distant band can pull a mark far out, and the centre too.", "The shares of the highest filled and the lowest empty state are means over any states that are degenerate with them. Those within 0.3 eV can differ, since a flatter band nearby can outweigh that state.", "The rest of the states lies in shells that aren't named, such as most elements' outer s, or in no orbital, as between the atoms. Most metals' empty p shells aren't projected on, so their neighbours' counts and shares take in part of that weight.", "These states are calculated without spin–orbit coupling, which would split Rb 4p.", "The remaining notes are on the crystal's structure and ground state.", "The gap in r²SCAN+rVV10 is typically 20 to 30% too narrow, by our tests."], "caution": "Some of these results are doubtful; see the notes after them.", "structure": {"cell": {"a": 5.821, "b": 6.591, "c": 17.419, "alpha": 96.84, "beta": 92.44, "gamma": 115.51}, "sites": [["Rb", "2i", 0.1212, 0.2128, 0.3991], ["C", "2i", 0.0677, 0.1383, 0.1034], ["C", "2i", 0.0665, 0.0001, 0.9669], ["C", "2i", 0.0694, 0.8665, 0.8271], ["C", "2i", 0.3145, 0.7678, 0.3364], ["C", "2i", 0.3279, 0.2747, 0.1073], ["C", "2i", 0.3309, 0.1408, 0.9724], ["C", "2i", 0.4592, 0.2769, 0.0418], ["C", "2i", 0.4714, 0.1397, 0.9043], ["C", "2i", 0.4754, -0.0037, 0.7689], ["C", "2i", 0.4952, 0.806, 0.2736], ["O", "2i", 0.0409, 0.2355, 0.2369], ["O", "2i", 0.1194, 0.8019, 0.3242], ["O", "2i", 0.1303, 0.3601, 0.8262], ["O", "2i", 0.1934, 0.3073, 0.5641], ["O", "2i", 0.2986, 0.7381, 0.0933], ["O", "2i", 0.3515, 0.7599, 0.5589], ["O", "2i", 0.3606, 0.6938, 0.3957], ["N", "2i", 0.3348, 0.9929, 0.8371], ["H", "2i", -0.0157, 0.3342, 0.8554], ["H", "2i", 0.0528, 0.309, 0.7724], ["H", "2i", 0.0786, 0.279, 0.6059], ["H", "2i", 0.2867, 0.5957, 0.5602], ["H", "2i", 0.351, 0.3005, 0.5843], ["H", "2i", 0.3192, 0.1757, 0.7028], ["H", "2i", 0.3454, 0.7687, 0.5035], ["H", "2i", 0.3379, 0.9888, 0.211], ["H", "2i", 0.3369, 0.616, 0.9544], ["H", "2i", 0.3697, 0.8334, 0.7315], ["H", "2i", 0.4346, 0.3798, 0.1611], ["H", "2i", 0.411, 0.6481, 0.232]], "relaxed_in": "r²SCAN+rVV10", "starting_structure": "a measured one from the Crystallography Open Database"}, "values": {"filled_shells": {"Rb 4p": {"electrons_per_atom": 6.0, "centre_eV": -8.56, "lower_mark_eV": -8.7, "upper_mark_eV": -7.9}, "C 2p": {"electrons_per_atom": 2.5, "centre_eV": -5.02, "lower_mark_eV": -9.2, "upper_mark_eV": -1.4}, "O 2p": {"electrons_per_atom": 4.8, "centre_eV": -3.01, "lower_mark_eV": -6.9, "upper_mark_eV": -0.6}, "N 2p": {"electrons_per_atom": 3.4, "centre_eV": -5.55, "lower_mark_eV": -11.2, "upper_mark_eV": -0.9}, "H 1s": {"electrons_per_atom": 0.5, "centre_eV": -5.54, "lower_mark_eV": -8.8, "upper_mark_eV": -2.7}}, "shares_within_0.3_eV_of_the_valence_band_top_percent": {"C 2p": 59, "O 2p": 38, "N 2p": 2, "the rest": 1}, "shares_within_0.3_eV_of_the_conduction_band_bottom_percent": {"C 2p": 75, "O 2p": 23, "the rest": 2}, "shares_of_the_highest_filled_state_percent": {"C 2p": 79, "O 2p": 19, "N 2p": 1, "the rest": 1}, "shares_of_the_lowest_empty_state_percent": {"C 2p": 73, "O 2p": 25, "the rest": 2}}, "ground_state": {"method": "r²SCAN+rVV10", "program": "our DFT code", "energy_above_hull_meV_per_atom": 116, "magnetic_order": "none"}, "notes_on_the_results": {"notes": ["What a shell has below the lowest energy that is counted, as in the 2s bands of N, O and F, is left out, so its count can be short. That limit may run through a band here, so the marks and centres of N 2p may depend on it.", "The highest energy at which Rb 4p holds most of the states is −8.44 eV, with no empty range between that and the next filled states."]}, "run_times": {"this_property": ["Our DFT code, r²SCAN+rVV10 single point with density of states (62 atoms, 75 k-points, 440-point k-mesh for the density of states): 3.1 min on 16 vCPUs (AMD EPYC)."]}}